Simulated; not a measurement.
{"formula": "BaNiN", "space_group": "P4/mmm", "property": "orbital make-up of the electronic states", "method": {"name": "r²SCAN, with Löwdin's projections of the states", "program": "our DFT code", "known_error": "In our tests on 61 crystals, our DFT code and VASP agreed within 0.05 eV on a centre and 1 point on a share nine times in ten, but another choice of orbitals often changes a share by 10 to 60% of itself, and typically moves a centre by 0.1 eV, or by 0.3 for an early metal's d and 0.7 for a metal's p."}, "notes": ["Our DFT code projects the states on free atoms' orbitals, made orthogonal by Löwdin's method, and our own script averages over energy, so counts and shares are approximate.", "A shell's centre is the mean energy of the middle 80% of its filled states, over all its element's atoms, and its marks are the means around their 10% and 90% points. Its count includes its share of the bonds, so a formally empty shell has one too.", "What a shell has below the lowest energy that is counted, as in the 2s bands of N, O and F, is left out, so its count can be short.", "Energies are from the Fermi level, and states are counted down to −12 eV, or −17 for Ba 5p. A shell may have gaps between its marks, so its centre is a mean and needn't be a level. Weight in a distant band can pull a mark far out, and the centre too.", "Densities of states are of both spins, and are converged to about 5%, except beside narrow peaks and in dips. Those at the Fermi level are averaged over about 0.1 eV, so beside a steep edge they take in its tail.", "The rest of the states lies in shells that aren't named, such as most elements' outer s, or in no orbital, as between the atoms. Most metals' empty p shells aren't projected on, so their neighbours' counts and shares take in part of that weight.", "The empty d shell of Ba is projected on for the shares, and not for the counts.", "The d shell of Ba is wide enough to take in part of the neighbours' states, so its weight at the Fermi level can be too high.", "These states are calculated without spin–orbit coupling, which would split Ba 5p."], "values": {"filled_shells": {"Ba 5p": {"electrons_per_atom": 6.0, "centre_eV": -13.49, "lower_mark_eV": -14.8, "upper_mark_eV": -12.8}, "Ni 3d": {"electrons_per_atom": 8.6, "centre_eV": -2.27, "lower_mark_eV": -4.6, "upper_mark_eV": -1.2}, "N 2p": {"electrons_per_atom": 4.4, "centre_eV": -3.84, "lower_mark_eV": -6.0, "upper_mark_eV": -1.2}}, "states_at_the_fermi_level_per_eV_per_atom": 0.4, "mean_states_per_eV_per_atom_in_ranges_from_the_fermi_level": {"−1.5 to 0 eV": 0.41, "−0.3 to 0 eV": 0.41, "0 to 0.3 eV": 0.42, "0 to 1.5 eV": 0.45}, "shares_at_the_fermi_level_percent": {"Ni 3d": 45, "N 2p": 26, "Ba 5d": 23, "the rest": 6}, "states_at_the_fermi_level_per_eV_per_atom_of_its_element": {"Ba 5d": 0.27, "Ni 3d": 0.54, "N 2p": 0.32}}, "structure": {"cell": {"a": 4.095, "c": 3.486}, "sites": [["Ba", "1a", 0, 0, 0], ["Ni", "1d", 0.5, 0.5, 0.5], ["N", "1c", 0.5, 0.5, 0]], "relaxed_in": "r²SCAN", "starting_structure": "a calculated one from the Alexandria database"}, "ground_state": {"method": "r²SCAN", "program": "our DFT code", "energy_above_hull_meV_per_atom": 12, "magnetic_order": "none"}, "notes_on_the_results": {"notes": ["Within 1.5 eV of the Fermi level the density of states, per eV and atom and averaged over about 0.1 eV, is highest (0.89) at the lower end of that range. Within 1.5 eV of the Fermi level it is lowest (0.36) at +1.35 eV.", "The remaining notes are on the crystal's structure and ground state.", "The crystal lies 12 meV per atom above another structure of this formula, a measured one (COD 1534796) in space group Pnma."]}, "run_times": {"this_property": ["Our DFT code, r²SCAN single point with density of states, 2 runs (3 atoms, 810 k-points, 4,864-point k-mesh for the density of states): 18 s each on 4 vCPUs (Intel Xeon).", "Of these, the runs added for the analysis of the shells (methods run: r²SCAN) used 72 vCPU-seconds.", "Of these, the runs added for the analysis of the Fermi level (methods run: r²SCAN) used 72 vCPU-seconds.", "A calculation may also rest on runs that weren't added for it."]}}